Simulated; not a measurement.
{"material": "Pm-3m ZrRu(110) on I4/mcm CuAl₂(110)", "family": "joints between two conductors", "design": {"substrate": "CuAl2", "film": "ZrRu", "fit": 1}, "method": "One abrupt interface between two stoichiometric slabs in vacuum, at 0 K, with the film strained to the substrate. Indices are on the axes of each space group's standard setting. Each crystal was relaxed beforehand in r²SCAN+rVV10 in VASP. The learned potential PET-MAD ranked its faces and endings, and with D3 chose the arrangement, and but for magnetic metals and some other magnets set the film's thinning and inner displacements and each slab's far face, which DFT holds as they are. r²SCAN+rVV10 in our DFT code (PAW, 480 eV, dipole correction) relaxed up to 6 Å on each side of the interface, and the same atoms of each slab alone, for up to three pairs of endings. The values are those of the pair with the highest work of separation less the cost of its two cuts, which is the potential's less what the bare slabs gain in DFT.", "check_against_measurements": {"summary": "The works were compared with published values for 30 pairs. The 6 pairs of solid elements, whose values rest on estimated surface energies, were 0.27 J/m² off (root mean square), but the 24 of a metal on a carbide, nitride or boride, mostly measured as liquid drops and then raised by 28% (the median by which the solid metals' calculated surface energies exceed their liquids' measured surface tensions), were 1.3 J/m² too high on average, and their differences hardly beat predicting none (1.15 against 1.26 J/m²). The work functions of 41 faces, nearly all of elements, were 0.31 eV off, and 0.11 eV too low on average. Works between other compounds, and the distance, are unchecked. About a fifth of the library was added after this comparison: most of its magnets, ordered alloys and semimetals, every crystal of over 24 atoms, and those with Pr, Nd or a noble gas.", "properties": {"work of separation": {"bar": "missed, with an error in a change of 1.18 J/m², against a bar of 0.45 and 1.44 for predicting no change", "least_change_taken_as_resolved": "1.45 J/m²"}, "contact potential": {"bar": "missed, with an error in a change of 0.41 eV, against a bar of 0.30 and 0.82 for predicting no change", "least_change_taken_as_resolved": "0.45 eV"}}}, "warnings": ["Nothing tests how far the two crystals would react in time, or whether this interface could be grown. Other faces, endings or oxygen contents can give very different values."], "substrate": {"formula": "CuAl2", "space_group": "I4/mcm", "lattice_lengths_A": [5.99, 5.99, 4.791], "face": "(110)", "cells_in_the_ending": 1, "outer_planes_before_relaxing": "Al₂, Al at 1.3 Å, Cu₂ at 2.1 Å, Al at 2.9 Å", "on_the_relaxed_bare_face": "each element's outermost atom lies at a depth of 0.0 Å for Al and 2.1 Å for Cu", "bare_work_function_eV": 4.5}, "film": {"formula": "ZrRu", "space_group": "Pm-3m", "lattice_lengths_A": [3.254, 3.254, 3.254], "face": "(110)", "cells_in_the_ending": 1, "outer_planes_before_relaxing": "ZrRu, ZrRu at 2.3 Å", "on_the_relaxed_bare_face": "each element's outermost atom lies at a depth of 0.0 Å for Zr and 0.2 Å for Ru", "note": "The lattice lengths are the unstrained crystal's, and the bare levels the strained film's.", "bare_work_function_eV": 4.14}, "fit": "5 cells of ZrRu(110) on 4 of CuAl₂(110), with [1-10] along [001], in 81.2 Å² and 122 atoms; the film is strained by +4.1% and +4.1% in the plane and −3.9% along its normal", "values": {"work_of_separation_J_per_m2": 3.46, "shortest_distance_across_A": 2.55, "contact_potential_eV": -0.36}, "standard_errors": {}, "definitions": {"work_of_separation_J_per_m2": "The energy to part the interface into two relaxed slabs, with the film still strained.", "shortest_distance_across_A": "The shortest distance between an atom of the substrate and one of the film.", "contact_potential_eV": "The film's work function less the substrate's, on the bare faces that join."}, "search": ["the learned potential PET-MAD, with D3's dispersion, relaxed 32 placings of 2 pairs of endings, and has a work of separation of 3.87 J/m² for this one", "CuAl₂ ends, before relaxing and in one cell of its face, in Al₂, Al at 1.3 Å, Cu₂ at 2.1 Å, Al at 2.9 Å", "ZrRu ends, before relaxing and in one cell of its face, in ZrRu, ZrRu at 2.3 Å"], "other_endings": ["in the same DFT with CuAl₂ ending in Al, Cu₂ at 0.8 Å, Al at 1.5 Å, Al₂ at 2.9 Å, which ranks 0.30 J/m² behind: contact potential −0.31 eV and work of separation 3.15 J/m², with a bare work function of 4.45 eV for CuAl₂ and Ru–Al nearest across (its joined cell's furthest atom, of Al, moved 1.02 Å)"], "bonding": "shortest distance across 2.55 Å (Ru–Al, the film's atom first); contacts within 1.17 times their covalent radii and 0.7 Å of both atoms' shortest: Ru–Al 12.3 per nm² at 2.55–2.67 Å, Zr–Al 18.5 per nm² at 2.72–3.42 Å", "structure": {"cell_A": [[4.791, 0.0, 0.0], [0.0, 16.942, 0.0], [0.0, 0.0, 35.84]], "symbols": "Al Cu Cu Al Al Al Al Cu Cu Al Al Al Al Cu Cu Al Al Al Al Cu Cu Al Al Al Al Cu Cu Al Al Al Al Cu Cu Al Al Al Al Cu Cu Al Al Al Al Cu Cu Al Al Al Al Cu Cu Al Al Al Al Cu Cu Al Al Al Al Cu Cu Al Al Al Al Cu Cu Al Al Al Zr Ru Zr Ru Zr Ru Zr Ru Zr Ru Zr Ru Zr Ru Zr Ru Zr Ru Zr Ru Zr Ru Zr Ru Zr Ru Zr Ru Zr Ru Zr Ru Zr Ru Zr Ru Zr Ru Zr Ru Zr Ru Zr Ru Zr Ru Zr Ru Zr Ru", "substrate_atoms": 72, "positions_from_the_learned_potential_A": [[4.79, 10.59, 7.01], [3.59, 12.71, 7.45], [1.2, 12.71, 7.45], [2.4, 10.59, 8.16], [4.79, 11.96, 9.55], [4.79, 9.23, 9.55], [2.4, 10.59, 10.88], [1.2, 12.71, 11.64], [3.59, 12.71, 11.64], [0.0, 10.59, 12.41], [2.44, 11.93, 13.7], [2.44, 9.25, 13.7], [0.08, 10.59, 15.06], [3.68, 12.72, 15.75], [1.27, 12.72, 15.74], [2.43, 10.59, 16.59], [0.15, 11.94, 17.81], [0.17, 9.24, 17.81], [2.39, 14.83, 7.01], [1.2, 0.0, 7.45], [3.59, 0.0, 7.45], [4.79, 14.83, 8.16], [2.39, 16.2, 9.55], [2.39, 13.46, 9.55], [0.0, 14.82, 10.88], [3.59, 0.0, 11.64], [1.2, 0.0, 11.64], [2.4, 14.82, 12.41], [4.73, 16.24, 13.79], [0.04, 13.54, 13.7], [2.33, 14.86, 15.08], [1.06, 0.05, 16.04], [3.45, 16.93, 15.84], [4.74, 14.77, 16.97], [2.29, 15.73, 17.79], [2.62, 13.04, 17.89], [4.79, 2.12, 7.01], [3.59, 4.24, 7.45], [1.2, 4.24, 7.45], [2.4, 2.12, 8.16], [4.79, 3.49, 9.55], [4.79, 0.75, 9.55], [2.4, 2.12, 10.88], [1.2, 4.24, 11.64], [3.59, 4.24, 11.64], [0.0, 2.12, 12.41], [2.31, 3.47, 13.78], [2.31, 0.77, 13.78], [4.63, 2.12, 15.19], [3.45, 4.24, 15.84], [1.06, 4.2, 16.02], [2.13, 2.13, 17.15], [4.32, 3.66, 18.03], [4.31, 0.59, 18.03], [2.39, 6.36, 7.01], [1.2, 8.47, 7.45], [3.59, 8.47, 7.45], [4.79, 6.35, 8.16], [2.39, 7.72, 9.55], [2.39, 4.99, 9.55], [0.0, 6.35, 10.88], [3.59, 8.47, 11.64], [1.2, 8.47, 11.64], [2.4, 6.35, 12.41], [0.05, 7.64, 13.7], [4.73, 4.95, 13.79], [2.34, 6.32, 15.08], [1.28, 8.46, 15.74], [3.69, 8.46, 15.75], [4.74, 6.4, 16.93], [2.65, 8.13, 17.9], [2.29, 5.45, 17.78], [1.39, 7.22, 28.83], [3.78, 8.91, 28.66], [3.78, 7.22, 26.65], [1.39, 8.91, 26.65], [1.39, 7.22, 24.4], [3.78, 8.91, 24.4], [3.72, 7.23, 22.19], [1.38, 8.91, 22.18], [1.2, 7.16, 19.97], [3.78, 8.87, 20.06], [1.39, 10.61, 28.83], [3.78, 12.3, 28.66], [3.78, 10.61, 26.65], [1.39, 12.3, 26.65], [1.39, 10.6, 24.4], [3.78, 12.3, 24.4], [3.83, 10.61, 22.19], [1.38, 12.29, 22.18], [1.53, 10.6, 19.89], [3.77, 12.34, 20.06], [1.39, 13.99, 28.83], [3.78, 15.69, 28.66], [3.78, 14.0, 26.65], [1.39, 15.69, 26.65], [1.39, 13.99, 24.4], [3.78, 15.69, 24.4], [3.72, 13.98, 22.19], [1.38, 15.69, 22.16], [1.2, 14.04, 19.97], [3.75, 15.77, 19.91], [1.39, 0.44, 28.83], [3.78, 2.13, 28.66], [3.78, 0.44, 26.65], [1.39, 2.13, 26.65], [1.39, 0.44, 24.4], [3.78, 2.13, 24.4], [3.83, 0.42, 22.19], [1.41, 2.13, 22.17], [1.51, 0.49, 20.0], [3.81, 2.13, 19.97], [1.39, 3.83, 28.83], [3.78, 5.52, 28.66], [3.78, 3.83, 26.65], [1.39, 5.52, 26.65], [1.39, 3.83, 24.4], [3.78, 5.52, 24.4], [3.83, 3.85, 22.2], [1.38, 5.52, 22.16], [1.51, 3.77, 20.01], [3.75, 5.43, 19.91]], "relaxed_positions_A": [[4.79, 10.59, 7.01], [3.59, 12.71, 7.45], [1.2, 12.71, 7.45], [2.4, 10.59, 8.16], [4.79, 11.96, 9.55], [4.79, 9.23, 9.55], [2.4, 10.59, 10.88], [1.2, 12.71, 11.64], [3.59, 12.71, 11.64], [0.0, 10.59, 12.41], [2.44, 11.93, 13.69], [2.44, 9.25, 13.69], [0.06, 10.59, 15.06], [3.67, 12.71, 15.75], [1.26, 12.72, 15.74], [2.4, 10.59, 16.62], [0.14, 11.94, 17.82], [0.14, 9.24, 17.82], [2.39, 14.83, 7.01], [1.2, 0.0, 7.45], [3.59, 0.0, 7.45], [4.79, 14.83, 8.16], [2.39, 16.2, 9.55], [2.39, 13.46, 9.55], [0.0, 14.82, 10.88], [3.59, 0.0, 11.64], [1.2, 0.0, 11.64], [2.4, 14.82, 12.41], [4.74, 16.23, 13.77], [0.03, 13.53, 13.7], [2.35, 14.86, 15.09], [1.09, 0.06, 15.98], [3.49, 16.93, 15.84], [4.76, 14.78, 16.86], [2.3, 15.79, 17.8], [2.61, 13.11, 17.89], [4.79, 2.12, 7.01], [3.59, 4.24, 7.45], [1.2, 4.24, 7.45], [2.4, 2.12, 8.16], [4.79, 3.49, 9.55], [4.79, 0.75, 9.55], [2.4, 2.12, 10.88], [1.2, 4.24, 11.64], [3.59, 4.24, 11.64], [0.0, 2.12, 12.41], [2.34, 3.46, 13.76], [2.34, 0.78, 13.76], [4.65, 2.12, 15.2], [3.49, 4.25, 15.84], [1.09, 4.18, 15.97], [2.17, 2.12, 17.23], [4.4, 3.69, 18.02], [4.4, 0.56, 18.02], [2.39, 6.36, 7.01], [1.2, 8.47, 7.45], [3.59, 8.47, 7.45], [4.79, 6.35, 8.16], [2.39, 7.72, 9.55], [2.39, 4.99, 9.55], [0.0, 6.35, 10.88], [3.59, 8.47, 11.64], [1.2, 8.47, 11.64], [2.4, 6.35, 12.41], [0.03, 7.65, 13.7], [4.74, 4.95, 13.77], [2.35, 6.32, 15.09], [1.26, 8.47, 15.74], [3.67, 8.47, 15.75], [4.76, 6.4, 16.85], [2.62, 8.08, 17.89], [2.3, 5.4, 17.8], [1.38, 7.21, 28.85], [3.77, 8.9, 28.67], [3.77, 7.21, 26.67], [1.38, 8.9, 26.66], [1.38, 7.21, 24.42], [3.77, 8.9, 24.42], [3.71, 7.21, 22.21], [1.37, 8.9, 22.2], [1.17, 7.12, 19.99], [3.75, 8.85, 20.07], [1.38, 10.6, 28.85], [3.77, 12.29, 28.67], [3.77, 10.6, 26.67], [1.38, 12.29, 26.66], [1.38, 10.6, 24.42], [3.77, 12.29, 24.42], [3.81, 10.6, 22.21], [1.37, 12.29, 22.2], [1.53, 10.6, 19.93], [3.75, 12.34, 20.07], [1.38, 13.99, 28.85], [3.77, 15.68, 28.67], [3.77, 13.99, 26.67], [1.38, 15.68, 26.66], [1.38, 13.99, 24.42], [3.77, 15.68, 24.42], [3.71, 13.98, 22.21], [1.37, 15.69, 22.21], [1.18, 14.07, 19.99], [3.75, 15.8, 19.96], [1.38, 0.43, 28.85], [3.77, 2.13, 28.67], [3.77, 0.43, 26.67], [1.38, 2.12, 26.66], [1.38, 0.43, 24.42], [3.77, 2.13, 24.42], [3.82, 0.42, 22.23], [1.41, 2.12, 22.21], [1.52, 0.5, 20.04], [3.84, 2.12, 19.95], [1.38, 3.82, 28.85], [3.77, 5.52, 28.67], [3.77, 3.82, 26.67], [1.38, 5.51, 26.66], [1.38, 3.82, 24.42], [3.77, 5.51, 24.42], [3.82, 3.83, 22.23], [1.37, 5.5, 22.21], [1.52, 3.75, 20.04], [3.74, 5.4, 19.96]], "largest_force_eV_per_A": 0.018}, "run_times": ["structure search with the learned potential PET-MAD and D3 (122 atoms): 208 s on 16 vCPUs (AMD EPYC).", "r²SCAN+rVV10 relaxation of a slab in our DFT code, 5 runs (50 to 122 atoms): 27 to 620 s each on 16 vCPUs (AMD EPYC).", "r²SCAN+rVV10 single point of a slab in our DFT code, 5 runs (50 to 122 atoms): 44 to 239 s each on 16 vCPUs (AMD EPYC, Intel Xeon)."]}